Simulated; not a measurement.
{"material": "PtSTe on MoSSe", "family": "stacked monolayers of transition-metal dichalcogenides", "design": {"first": "MoSSe", "second": "PtSTe"}, "what": "The band offsets of one monolayer on another. The barrier for an electron is the second sheet's conduction edge less the first's, and for a hole the first's valence edge less the second's. Where a sheet's two faces are of different elements, the one named last faces the other sheet. A polar sheet's free structure may be given either way up. No sheet's stability was tested. Structures are Cartesian, in Å.", "method": "Each free sheet is relaxed in r²SCAN+rVV10 within its structure type, after a rough relaxation in PBEsol. Its band edges against the vacuum are HSE06's, with r²SCAN's shift by spin–orbit coupling. A slightly strained common cell, relaxed in r²SCAN+rVV10, adds the dipole that joining makes. It stands for a twisted or incommensurate stack, on which the spacing and binding depend. The sheets' mixing of states and screening of each other are left out, as are excitons, and an alloy is one ordered cell. All is in VASP, without spin polarisation.", "check_against_measurements": {"summary": "Five measured barriers for electrons, all between dichalcogenides of Mo, W or Pt, were missed by 0.07 eV on average, and the difference between two that share a sheet by 0.13 eV, against 0.29 for predicting no change. Three are differences of excitons' energies that neglect their binding, so are probably too small (Baranowski 2017, Catanzaro 2023, Zhao 2024), one is converted from a valence offset (Li 2021, with Goryca 2019's gaps), and the only one from tunnelling spectra was missed by 0.26 eV (Zhang 2025). No polar sheet, no sheet of Zr, Hf or Pd, and no gap or binding energy was checked.", "properties": {"barrier for electrons": {"bar": "missed, with only five measured junctions and four independent changes, where it asks for six of each (their error in a change was 0.13 eV, against 0.29 for predicting none)", "least_change_taken_as_resolved": "0.3 eV"}}, "failed": {"barrier for holes": "an error in a change of 1.12 eV, against a bar of 0.35 and 1.07 for predicting no change, mostly through three doubtful measurements among nine"}}, "caution": "Some of these results are doubtful; see the notes after them.", "first": {"name": "MoSSe", "formula": "MoSeS", "structure_type": "trigonal prisms, like MoS₂", "edges_against_the_facing_vacuum_eV": {"r2SCAN": {"valence": -5.475, "conduction": -3.816}, "HSE06": {"valence": -5.696, "conduction": -3.662}, "HSE06_with_spin_orbit_shift": {"valence": -5.606, "conduction": -3.668}}, "edges_in_this_cell's_zone": ["K", "K"], "gap_eV": 1.938, "least_direct_gap_eV": 1.938, "vacuum_rise_from_far_to_facing_side_eV": -0.748, "before_relaxing": {"symbols": ["S", "Mo", "Se"], "cell": [[3.1571, 0.0, 0.0], [-1.57855, 2.734129, 0.0], [0.0, 0.0, 17.374148]], "positions": [[-0.0, 1.822753, 7.0], [0.0, 0.0, 8.576602], [-0.0, 1.822753, 10.374148]]}, "relaxed": {"symbols": ["S", "Mo", "Se"], "cell": [[3.239897, 0.0, 0.0], [-1.619949, 2.805833, 0.0], [0.0, 0.0, 17.215508]], "positions": [[-0.0, 1.870555, 7.0], [-0.0, 0.0, 8.522285], [-0.0, 1.870555, 10.215508]]}}, "second": {"name": "PtSTe", "formula": "PtTeS", "structure_type": "octahedra, like CdI₂", "edges_against_the_facing_vacuum_eV": {"r2SCAN": {"valence": -4.989, "conduction": -3.911}, "HSE06": {"valence": -5.158, "conduction": -3.717}, "HSE06_with_spin_orbit_shift": {"valence": -4.976, "conduction": -3.746}}, "edges_in_this_cell's_zone": ["Γ", "K"], "gap_eV": 1.23, "least_direct_gap_eV": 1.786, "vacuum_rise_from_far_to_facing_side_eV": -1.621, "before_relaxing": {"symbols": ["S", "Pt", "Te"], "cell": [[3.4463, 0.0, 0.0], [-1.72315, 2.984583, 0.0], [0.0, 0.0, 17.243592]], "positions": [[-0.0, 1.989722, 7.0], [0.0, 0.0, 8.359818], [1.72315, 0.994861, 10.243592]]}, "relaxed": {"symbols": ["S", "Pt", "Te"], "cell": [[3.755893, 0.0, 0.0], [-1.877947, 3.252699, 0.0], [0.0, 0.0, 16.6527]], "positions": [[-0.0, 2.168466, 7.0], [-0.0, 0.0, 8.208981], [1.877947, 1.084233, 9.6527]]}}, "alignment": "type I, with both carriers lowest in PtSTe", "barriers_from_first_into_second_eV": {"electron": -0.132, "hole": -0.577}, "stack": {"principal_strains": [[0.002, 0.002], [-0.002, -0.002]], "spacing_A": 3.752, "rigid_binding_meV_per_A2": 16.01, "rise_of_second_sheet_by_the_dipole_eV": -0.053, "before_relaxing": {"symbols": ["S", "Mo", "Se", "S", "Mo", "Se", "S", "Mo", "Se", "S", "Mo", "Se", "S", "Pt", "Te", "S", "Pt", "Te", "S", "Pt", "Te"], "cell": [[6.492608, 0.0, 0.0], [-3.246305, 5.622764, 0.0], [0.0, 0.0, 23.297208]], "positions": [[0.0, 1.874254, 7.0], [0.0, 0.0, 8.522285], [0.0, 1.874254, 10.215508], [-1.623152, 4.685636, 7.0], [-1.623152, 2.811382, 8.522285], [-1.623152, 4.685636, 10.215508], [3.246304, 1.874254, 7.0], [3.246304, 0.0, 8.522285], [3.246304, 1.874254, 10.215508], [1.623152, 4.685636, 7.0], [1.623152, 2.811382, 8.522285], [1.623152, 4.685636, 10.215508], [2.474202, 0.17, 16.297208], [3.556304, 2.044255, 15.088227], [1.392101, 2.044255, 13.644508], [-0.772102, 2.044255, 16.297208], [0.31, 3.918509, 15.088227], [-1.854204, 3.91851, 13.644508], [2.474202, 3.91851, 16.297208], [0.31, 0.17, 15.088227], [4.638405, 0.17, 13.644508]]}, "relaxed": {"symbols": ["S", "Mo", "Se", "S", "Mo", "Se", "S", "Mo", "Se", "S", "Mo", "Se", "S", "Pt", "Te", "S", "Pt", "Te", "S", "Pt", "Te"], "cell": [[6.492608, 0.0, 0.0], [-3.246305, 5.622764, 0.0], [0.0, 0.0, 23.623122]], "positions": [[-0.000233, 1.874089, 7.00034], [-0.000399, -2.5e-05, 8.519847], [-0.001939, 1.874359, 10.212996], [-1.623129, 4.685804, 7.0], [-1.623165, 2.811809, 8.52041], [-1.622141, 4.688199, 10.208854], [3.246413, 1.874186, 7.00062], [3.246913, 9.8e-05, 8.520081], [3.246954, 1.874587, 10.215279], [1.623202, 4.68529, 7.000208], [1.622909, 2.810475, 8.520538], [1.623432, 4.682306, 10.211318], [2.474007, 0.169486, 16.623122], [3.55612, 2.044436, 15.413802], [1.394917, 2.045012, 13.96243], [-0.771441, 2.044379, 16.622975], [0.309913, 3.918563, 15.411659], [-1.855382, 3.914615, 13.965491], [2.474078, 3.91913, 16.622957], [0.309967, 0.170544, 15.410858], [4.636824, 0.173276, 13.963659]]}}, "notes_on_the_results": {"warnings": ["One barrier is too near zero for this method to settle the type of alignment."]}, "run_times": ["r²SCAN+rVV10 relaxation of a free sheet in VASP, on 10×10 k-points (3 atoms): 259 s on 16 vCPUs (AMD EPYC).", "r²SCAN and HSE06 bands of a free sheet in VASP, on 18×18 k-points (3 atoms): 279 s on 16 vCPUs (Intel Xeon).", "r²SCAN bands of a free sheet with spin–orbit coupling in VASP, on 36×36 k-points (3 atoms): 435 s on 16 vCPUs (Intel Xeon).", "r²SCAN+rVV10 relaxation of a free sheet in VASP, on 8×8 k-points (3 atoms): 341 s on 16 vCPUs (Intel Xeon).", "r²SCAN and HSE06 bands of a free sheet in VASP, on 12×12 k-points (3 atoms): 122 s on 16 vCPUs (AMD EPYC).", "r²SCAN bands of a free sheet with spin–orbit coupling in VASP, on 24×24 k-points (3 atoms): 206 s on 16 vCPUs (Intel Xeon).", "r²SCAN+rVV10 search for the stack's spacing in VASP, on 4×4 k-points (21 atoms): 1,876 s on 16 vCPUs (AMD EPYC).", "r²SCAN+rVV10 relaxation of the stack in VASP, on 4×4 k-points (21 atoms): 472 s on 16 vCPUs (AMD EPYC).", "r²SCAN+rVV10 energy and dipole of the stack in VASP, on 4×4 k-points (21 atoms): 259 s on 16 vCPUs (AMD EPYC).", "r²SCAN+rVV10 energy and dipole of the stack's lower sheet in VASP, on 4×4 k-points (12 atoms): 224 s on 16 vCPUs (AMD EPYC).", "r²SCAN+rVV10 energy and dipole of the stack's upper sheet in VASP, on 4×4 k-points (9 atoms): 133 s on 16 vCPUs (AMD EPYC)."]}